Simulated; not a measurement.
{"series": "The resistance of grain boundaries in Rh (fcc): the misorientation of the (310) twin, on other planes through [001]", "what_changes": "the plane's inclination to (310). A member keeps its usual name, which may be another description of the same boundary.", "about": "These values are gathered from the members' own records, and the series may have further members that aren't given here. A pair of members is compared in the methods that have both. The methods disagree on it if two put it in opposite orders, each by more than any stated margin, and it's otherwise too close to tell if one is within that margin. Signs are counted likewise. A percentage is null where the mean size is within the margin. Agreement between methods doesn't show that they're right.", "quantities": [{"quantity": "the specific resistance at 300 K, in fΩ m²", "methods_and_checks": ["Landauer transmission from plane-wave DFT, in r²SCAN, PBEsol and LAK (the meta-GGA of Lebeda, Aschebrock and Kümmel), across one flat, ordered boundary that r²SCAN relaxed from potentials' proposals. The resistance leaves out the perfect crystals' ballistic one. This method missed its lab check. As a share of what measured polycrystals show for each boundary crossed, which is itself uncertain by up to twofold, the median resistance of clean coincidence boundaries was about 90% in Al, 20% in Cu and 20% in Ni. Against less certain measurements it was about 50% in Au and 80% in Mo. Aluminium's coherent twin resisted 9 times as much as in its one measurement, in each of two programs. Earlier studies by this method missed too, as real boundaries in bulk metals resisted more than the calculated ones."], "members": [{"member": "Σ5 (310)[001] symmetric tilt boundary, at 0°", "note": "In the transmission's longer slab r²SCAN leaves a force of 0.13 eV/Å on a relaxed atom.", "r²SCAN": 0.526, "PBEsol": 0.545, "LAK": 0.504}, {"member": "Σ5 (740)/(810)[001] asymmetric tilt boundary, at 11.3°", "note": "In the transmission's longer slab r²SCAN leaves a force of 0.11 eV/Å on a relaxed atom.", "r²SCAN": 0.452, "PBEsol": 0.466, "LAK": 0.434}, {"member": "Σ5 (430)/(100)[001] asymmetric tilt boundary, at 18.4°", "note": "In the transmission's longer slab r²SCAN leaves a force of 0.11 eV/Å on a relaxed atom.", "r²SCAN": 0.495, "PBEsol": 0.512, "LAK": 0.475}, {"member": "Σ5 (110)/(7-10)[001] asymmetric tilt boundary, at 26.6°", "note": "In the transmission's longer slab r²SCAN leaves a force of 0.13 eV/Å on a relaxed atom.", "r²SCAN": 0.463, "PBEsol": 0.476, "LAK": 0.448}, {"member": "Σ5 (670)/(9-20)[001] asymmetric tilt boundary, at 31.0°", "note": "In the transmission's longer slab r²SCAN leaves a force of 0.12 eV/Å on a relaxed atom.", "r²SCAN": 0.446, "PBEsol": 0.456, "LAK": 0.43}, {"member": "Σ5 (210)[001] symmetric tilt boundary, at 45°", "note": "In the transmission's longer slab r²SCAN leaves a force of 0.10 eV/Å on a relaxed atom.", "r²SCAN": 0.309, "PBEsol": 0.318, "LAK": 0.302}], "agreement": {"margin": 0.02, "all methods": {"on_each_member's_sign": {"agree": 6, "disagree": 0}, "on_each_pair's_order": {"agree": 12, "disagree": 0, "too_close_to_tell": 3}}, "PBEsol against r²SCAN": {"on_each_member's_sign": {"agree": 6, "disagree": 0}, "on_each_pair's_order": {"agree": 12, "disagree": 0, "too_close_to_tell": 3}, "mean_difference": 0.0137, "mean_absolute_difference_as_percent_of_the_mean_size": 3.0, "mean_absolute_difference_in_changes_between_members_as_percent_of_their_mean_size": 5.8}, "LAK against r²SCAN": {"on_each_member's_sign": {"agree": 6, "disagree": 0}, "on_each_pair's_order": {"agree": 12, "disagree": 0, "too_close_to_tell": 3}, "mean_difference": -0.0163, "mean_absolute_difference_as_percent_of_the_mean_size": 3.6, "mean_absolute_difference_in_changes_between_members_as_percent_of_their_mean_size": 7.4}}}]}